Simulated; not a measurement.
{"formula": "Mg2Co3Zn", "space_group": "R-3m", "property": "plasma frequency and Fermi velocity", "method": {"name": "r²SCAN", "program": "The DFT code and BoltzTraP2 26.3.1", "known_error": "In our tests on 28 metals, its plasma frequencies missed the measured ones by 13% in the median and were mostly too high, most of all in the magnets Fe and FeSn, at 1.7 and 2.6 times the measured."}, "notes": ["BoltzTraP2 interpolated the bands from 670 irreducible k-points. The sums over the Fermi surface are at 300 K, without spin–orbit coupling. The plasma frequency is Drude's, unscreened. All electrons are taken to have one mean free path λ, which isn't calculated. Correlations that make electrons heavier are left out.", "These are the figures of the magnetic order that is given, and can change much with that order.", "The remaining notes are on the crystal's structure and ground state.", "r²SCAN can give a metal moments that are too large, or that the real one lacks, and can choose the wrong order."], "structure": {"cell": {"a": 4.837, "c": 12.286}, "sites": [["Mg", "6c", 0, 0, 0.3792], ["Co", "9d", 0.5, 0, 0.5], ["Zn", "3a", 0, 0, 0]], "relaxed_in": "r²SCAN", "starting_structure": "a calculated one from the Alexandria database"}, "values": {"plasma_frequency_eV": 4.99, "rms_fermi_velocity_1e5_m_per_s": 5.03, "resistivity_times_mean_free_path_1e-16_ohm_m2": 11.8, "lowest_plasma_frequency_eV": 4.96, "highest_plasma_frequency_eV": 5.05, "resistivity_times_mean_free_path_along_best_axis_1e-16_ohm_m2": 10.8, "resistivity_times_mean_free_path_along_worst_axis_1e-16_ohm_m2": 14.5, "spin_polarisation_of_current_percent": 55}, "ground_state": {"method": "r²SCAN", "program": "dft", "energy_above_hull_meV_per_atom": 0, "magnetic_order": "ferromagnetic"}, "notes_on_the_results": {"notes": ["The plasma frequency is 4.96 eV in the ab plane and 5.05 along c, with a root mean square of 4.99.", "The resistivity times λ is 10.8 × 10⁻¹⁶ Ω m² in the ab plane and 14.5 along c, with a harmonic mean of 11.8.", "The mean plasma frequency is 4.39 eV for the majority spin and 2.37 eV for the minority spin, which add in squares. In these sums the two spins have 0.17 and 0.35 states per eV and atom, with root-mean-square velocities of 7.81 and 2.90 × 10⁵ m/s. With one relaxation time, the current's spin polarisation is 55%, in favour of the majority spin."]}, "run_times": {"this_property": ["r²SCAN single point with band energies, 5 runs (6 atoms, 1,200 k-points, spin-polarised): from 11 s (bands at 111 k-points) to 19 s (bands at 320 k-points) on 16 vCPUs (AMD EPYC), summing to 79 s.", "BoltzTraP2, band interpolation and Boltzmann transport, 3 runs (6 atoms, 12 bands): from 19 s (111 irreducible k-points) to 23 s (670 irreducible k-points) on 4 vCPUs (AMD EPYC), summing to 63 s.", "Together these used 25 vCPU-minutes."]}}